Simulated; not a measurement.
{"formula": "Ba2NiWO6", "space_group": "Fm-3m", "property": "relaxed structure and ground state", "method": {"name": "HSEsol", "program": "dft", "in_general": "The crystal is relaxed with density functional theory in a plane-wave PAW code, using HSEsol, a hybrid of PBEsol with a quarter of exact exchange at short range, with spin. DFT starts from a learned potential's guess (PET-MAD or PET-OMat) where that lies near the starting structure, and from the starting structure too where the guess goes far. A few collinear magnetic orders are tried wherever a moment survives, and the relaxation keeps the starting symmetry unless such an order lowers it. All this is at 0 K, for perfectly ordered crystals, without zero-point energy, spin–orbit coupling, a Hubbard U or long-range dispersion forces. Here r²SCAN relaxes each crystal first and searches its magnetic orders. HSEsol then relaxes it again on a coarser k-mesh, and its energy is corrected to the usual mesh by the change that r²SCAN shows between the two. In HSE06, where we tested it, that leaves an error of about 2 meV per atom in an insulator, and up to 20 in a metal. Where both functionals give a crystal no moments and a gap of over 0.15 eV, and r²SCAN shows that the coarser mesh displaces its structure, that is corrected in the same way.", "caveats": ["Elemental Ni's magnetic order and energy are in doubt, since its d orbitals have several states. In our tests in HSE06, a ferromagnet of lower symmetry lay 0.05 eV per atom below the cubic one that was compared.", "HSEsol keeps HSE06's screening length, which HSE06's authors chose partly by its agreement with 13 solids' measured band gaps, and this crystal may have been among them."]}, "notes": ["Elemental Ni's magnetic order and energy are in doubt, since its d orbitals have several states. In our tests in HSE06, a ferromagnet of lower symmetry lay 0.05 eV per atom below the cubic one that was compared."], "values": {"volume_Å3_per_atom": 12.72, "density_g_per_cm3": 8.0, "formation_energy_eV_per_atom": -2.592, "band_gap_eV": 4.54, "least_direct_gap_eV": 4.6, "magnetic_order": "antiferromagnetic", "net_spin_moment_μB_per_formula_unit": 0.0, "largest_atomic_spin_moment_μB": 1.73}, "structure": {"cell": {"a": 7.984}, "sites": [["Ba", "8c", 0.25, 0.25, 0.25], ["Ni", "4a", 0, 0, 0], ["W", "4b", 0.5, 0.5, 0.5], ["O", "24e", 0.2609, 0, 0]], "relaxed_in": "HSEsol", "starting_structure": "a measured one from the Crystallography Open Database", "before_relaxation": {"space_group": "Fm-3m", "cell": {"a": 8.064}, "sites": [["Ba", "8c", 0.25, 0.25, 0.25], ["Ni", "4a", 0, 0, 0], ["W", "4b", 0.5, 0.5, 0.5], ["O", "24e", 0.253, 0, 0]]}}, "measured": ["Measured at an unlisted temperature: a = 8.064 Å (Nomura and Kawakubo, Journal of the Physical Society of Japan 17, 1771, 1962; COD 1541639). The relaxed volume is 3.0% smaller. In the measured cell, the relaxed fractional coordinates put every atom within 0.07 Å of its measured place. One W atom's 6 nearest O in the measured crystal lie at a mean of 1.99 Å, and in the relaxed one the same atoms lie at a mean of 1.91 Å. One Ni atom's 6 nearest O in the measured crystal lie at a mean of 2.04 Å, and in the relaxed one the same atoms lie at a mean of 2.08 Å. Either the calculation or the measurement may be at fault, since published coordinates are often much less sure than the cell."], "notes_on_the_results": {"notes": ["Relaxed Ba₂NiWO₆: space group Fm-3m, 10 atoms in the primitive cell, 12.72 Å³ per atom, 8.00 g/cm³", "Neighbours: Ba has 12 O at 2.82 Å [BaO₁₂ cuboctahedron]. Ni has 6 O at 2.08 Å [NiO₆ octahedron]. W has 6 O at 1.91 Å [WO₆ octahedron]. O has 1 W at 1.91 Å, 1 Ni at 2.08 Å (W–O–Ni 180°) and 4 Ba at 2.82 Å. The shortest Ba–Ni distance is 3.46 Å, Ba–W 3.46 Å, Ba–Ba 3.99 Å and Ni–W 3.99 Å.", "Formation energy: −2.592 eV per atom, from bcc Ba (space group Im-3m), ferromagnetic fcc Ni (space group Fm-3m), bcc W (space group Im-3m) and O₂ molecules.", "Magnetism: antiferromagnetic, with no net moment. Spins are opposed in half of the Ni–Ni pairs at 5.65 Å and in all at 7.98 Å. The spins form alternating (111) layers, 4.6 Å apart. The moments within atomic spheres, whose radii are about 0.4 of each atom's shortest bond and so grow with it, are Ni ±1.73, O ±0.03 μB. r²SCAN searched the magnetic orders from four collinear starts, and its best with opposed spins was then relaxed in HSEsol, as were parallel spins. In HSEsol it lies 27 meV per Ni below them. The hybrid's coarser k-mesh shifts r²SCAN's own difference between the two by 26 meV per Ni, and may shift the hybrid's by much of that. So that difference isn't given as the energy between orders. In r²SCAN itself, the best order with opposed spins lies 21 meV per Ni below parallel spins.", "r²SCAN had relaxed the crystal to 13.14 Å³ per atom.", "Band gap (HSEsol): 4.54 eV, indirect. The least direct gap is 4.60 eV. That is in the zone of the magnetic cell, which is twice as large as the crystal's primitive cell and folds its bands. On this structure r²SCAN's gap is 3.09 eV, and its least direct gap is 3.12 eV."]}, "run_times": {"this_calculation": ["r²SCAN single point, 10 runs: from 4 s (10 atoms, 4×4×4 k-mesh, light settings) to 19 s (10 atoms, 32 k-points, spin-polarised) on 4 vCPUs, summing to 1.8 min.", "r²SCAN single point, 2 runs (20 atoms, spin-polarised): 9 s (196 k-points) and 21 s (256 k-points) on 16 vCPUs (AMD EPYC).", "r²SCAN relaxation (10 atoms, 4×4×4 k-mesh, spin-polarised, 5 steps): 16 s on 4 vCPUs (Intel Xeon).", "HSEsol single point, 4 runs (spin-polarised): from 15 s (10 atoms, 32 k-points) to 54 s (20 atoms, 16 k-points) on 16 vCPUs (AMD EPYC), summing to 2.2 min.", "PBEsol+U single point, 2 runs (spin-polarised): 7 s (10 atoms, 3×3×3 k-mesh) and 10 s (20 atoms, 16 k-points) on 4 vCPUs (Intel Xeon).", "HSEsol relaxation, 2 runs (spin-polarised, 5 steps): 49 s (10 atoms, 32 k-points) and 2.4 min (20 atoms, 16 k-points) on 16 vCPUs (AMD EPYC).", "r²SCAN single point with band energies, 3 runs (20 atoms, 196 k-points, spin-polarised): from 16 s (bands at 59 k-points) to 27 s (bands at 11 k-points) on 16 vCPUs, summing to 70 s.", "HSEsol single point with band energies (20 atoms, 25 k-points, bands at 4 k-points, spin-polarised): 94 s on 16 vCPUs (AMD EPYC).", "Together these used 2.5 vCPU-hours."]}}